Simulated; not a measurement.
{"formula": "CsSrBrCl2", "space_group": "P4/mmm", "property": "spin–orbit splittings at the band edges", "method": {"name": "r²SCAN with spin–orbit coupling", "program": "dft", "known_error": "In our tests on 11 semiconductors with no atom heavier than tellurium, r²SCAN's split-off energies were typically 5% under the measured ones (in Carrier and Wei, arXiv:cond-mat/0403409), while its gaps are usually too narrow, and its spin splittings have had only one test against measurement (Sakano et al., arXiv:1205.3005)."}, "notes": ["The bands, and so the gap, were made self-consistent with spin–orbit coupling, with no atom moved.", "The crystal has an inversion, which with time reversal keeps every level twofold, so no band's spins are split.", "The remaining notes are on the crystal's structure and ground state.", "The gap of a halide in r²SCAN+rVV10 is typically 25 to 35% too narrow, by our tests."], "structure": {"cell": {"a": 5.617, "c": 5.937}, "sites": [["Cs", "1a", 0, 0, 0], ["Sr", "1d", 0.5, 0.5, 0.5], ["Br", "1c", 0.5, 0.5, 0], ["Cl", "2e", 0, 0.5, 0.5]], "relaxed_in": "r²SCAN+rVV10", "starting_structure": "a calculated one from the Alexandria database"}, "values": {"r²SCAN_gap_without_the_coupling_eV": 5.47, "r²SCAN_gap_with_the_coupling_eV": 5.37, "valence_top_at": "A", "conduction_bottom_at": "Γ", "valence_spin_splitting_meV": 0, "valence_spin_splitting_coefficient_α_eV_Å": 0, "conduction_spin_splitting_meV": 0, "conduction_spin_splitting_coefficient_α_eV_Å": 0}, "ground_state": {"method": "r²SCAN+rVV10", "program": "dft", "energy_above_hull_meV_per_atom": 52, "magnetic_order": "none"}, "notes_on_the_results": {"notes": ["Without the coupling, the valence edge at A has three levels within 156 meV. With it, the second pair of levels there lies 172 meV lower than the first, and the third 264 meV lower. The closest fit to one threefold level has a split-off energy of 146 meV. That doesn't count as a value, since the fit misses one of the levels by 64 meV.", "Without the coupling, the conduction edge isn't a threefold level that lies clear of the other bands, so it gets no split-off energy."]}, "run_times": {"this_property": ["r²SCAN single point, 2 runs (5 atoms): 4 s (48 k-points) and 7 s (200 k-points) on 4 vCPUs (Intel Xeon).", "r²SCAN single point with band energies, 2 runs (5 atoms, 48 k-points): 5 s (bands at 6 k-points) and 10 s (bands at 43 k-points) on 4 vCPUs (Intel Xeon).", "r²SCAN+SOC single point with band energies (5 atoms, 48 k-points, with a search for the band edges over many further k-points): 7 s on 16 vCPUs (Intel Xeon).", "Together these used 3.6 vCPU-minutes."]}}